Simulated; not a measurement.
{"formula": "LaZn4Ga2", "space_group": "Cmmm", "property": "Bader charges", "method": {"name": "r²SCAN, with Bader's analysis of the density", "program": "our DFT code", "known_error": "In our tests on over 100 crystals, our DFT code's and VASP's mean charges of an element differed by 0.01 e in the median, and by about 0.3 e at most, in perchlorates, where our DFT code's match a calculation with all the electrons."}, "notes": ["Sites are numbered by element in the order of the structure's list, and are given only where an element's atoms differ by 0.05 e or more.", "A Bader charge is not an oxidation state: in a salt it's usually smaller, and in an alloy it also counts how the atoms share the space.", "Our own script averages the atoms' charges, and gives any maximum of the density on a bond between two like atoms of a non-metal or metalloid to those atoms.", "Electrons between the atoms, as in an electride, count as an atom's unless the density has a maximum there."], "values": {"mean_charges_e": {"La": 1.42, "Zn": -0.1, "Ga": -0.51}, "charges_of_unlike_sites_e": {"Zn1": -0.15, "Zn2": -0.05}, "mean_basin_volumes_Å3": {"La": 22.8, "Zn": 16.1, "Ga": 19.3}}, "structure": {"cell": {"a": 4.245, "b": 14.074, "c": 4.213}, "sites": [["La", "2a", 0, 0, 0], ["Zn", "4i", 0, 0.3065, 0], ["Zn", "4j", 0, 0.187, 0.5], ["Ga", "4j", 0, 0.4103, 0.5]], "relaxed_in": "r²SCAN", "starting_structure": "a calculated one from the Alexandria database"}, "ground_state": {"method": "r²SCAN", "program": "our DFT code", "energy_above_hull_meV_per_atom": 57, "magnetic_order": "none"}, "run_times": {"this_property": ["Our DFT code, r²SCAN single point with Bader charges (7 atoms, 672 k-points): 26 s on 4 vCPUs (AMD EPYC)."]}}